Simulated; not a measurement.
{"material": "amorphous In₄₇Hf₂₇Sn₁₉W₇ oxide", "nominal_atomic_percent": {"Hf": 9.52, "In": 16.58, "O": 64.73, "Sn": 6.7, "W": 2.47}, "how_its_cells_were_made": "The learned potential PET-MAD-S 1.6 cooled 6 melts of about 99 atoms (starting temperature 3600 to 4400 K) at 79 to 96 K/ps, with its pressure corrected to DFT's, to 45% of their starting temperature, and then to 300 K in a few ps. VASP, in r²SCAN+rVV10 without spin, then relaxed each glass's atoms and volume at 0 K. Springs kept the hot anions from pairing. So fast a quench leaves more disorder than a real glass has, and the composition may really crystallise or unmix.", "cell": "Number 2 of 6. One cell's values scatter about the glass's.", "atoms_in_the_cell": {"Hf": 9, "In": 16, "O": 63, "Sn": 6, "W": 3}, "structure": {"method": "A learned potential's quench, last relaxed in r²SCAN+rVV10 by our DFT code.", "cubic_cell_side_angstrom": 10.846, "positions_angstrom": {"Hf": [[4.83, 9.08, 4.51], [4.47, 4.82, 4.32], [10.1, 6.01, 9.22], [0.61, 0.16, 6.17], [1.54, 5.27, 1.82], [4.96, 7.22, 1.93], [2.31, 2.2, 10.84], [10.38, 7.86, 0.84], [7.83, 4.87, 0.97]], "In": [[10.2, 2.85, 2.06], [4.94, 4.89, 10.29], [1.24, 10.43, 9.35], [4.66, 10.19, 9.98], [5.46, 1.67, 5.13], [8.21, 7.91, 3.12], [5.11, 6.71, 6.79], [1.75, 8.02, 3.88], [3.05, 2.18, 7.02], [6.36, 1.99, 8.64], [10.01, 10.62, 3.31], [9.64, 7.55, 5.96], [2.0, 4.76, 8.39], [0.79, 4.67, 5.07], [7.18, 7.83, 9.95], [2.63, 7.52, 10.48]], "O": [[4.3, 3.41, 5.8], [5.29, 8.79, 6.53], [6.35, 3.59, 0.56], [9.64, 3.87, 5.57], [7.34, 2.61, 5.19], [3.25, 6.3, 1.3], [0.16, 4.48, 3.13], [5.11, 3.01, 3.47], [1.86, 1.52, 5.26], [10.31, 1.38, 7.61], [8.22, 5.35, 9.79], [1.65, 3.81, 6.65], [7.28, 9.62, 0.46], [7.62, 0.7, 7.3], [5.68, 5.51, 2.78], [8.1, 8.81, 6.93], [2.76, 8.68, 8.5], [5.01, 1.09, 7.26], [6.2, 8.45, 3.08], [8.87, 0.97, 1.75], [6.24, 6.41, 0.4], [8.28, 3.14, 8.05], [4.66, 6.85, 4.8], [1.15, 10.05, 4.16], [6.45, 10.45, 5.19], [3.04, 6.36, 6.92], [2.94, 0.31, 10.27], [0.8, 6.85, 5.43], [9.51, 9.24, 1.88], [3.58, 8.49, 2.99], [5.74, 1.11, 10.48], [8.2, 1.21, 9.96], [8.75, 6.64, 1.5], [6.3, 6.67, 8.42], [9.24, 3.46, 0.31], [0.39, 9.04, 6.9], [9.35, 8.98, 4.49], [2.63, 5.03, 3.66], [2.82, 2.91, 9.03], [2.84, 8.71, 5.69], [1.04, 8.89, 10.7], [3.36, 5.89, 9.44], [4.1, 0.16, 4.26], [9.08, 6.13, 7.42], [0.84, 6.72, 8.14], [1.12, 3.54, 0.89], [4.52, 8.43, 0.16], [8.3, 3.89, 2.72], [0.57, 6.15, 0.02], [10.82, 4.15, 8.95], [9.28, 7.84, 9.91], [6.27, 9.59, 8.79], [0.74, 7.15, 2.36], [1.96, 0.37, 7.6], [8.57, 6.4, 4.5], [6.6, 5.15, 6.02], [0.43, 1.34, 10.25], [5.78, 3.98, 8.6], [3.25, 1.43, 1.82], [3.76, 3.58, 0.59], [9.83, 0.85, 5.09], [6.27, 0.89, 2.02], [0.56, 1.23, 2.59]], "Sn": [[9.83, 2.47, 9.43], [5.06, 2.44, 1.61], [7.41, 5.02, 7.92], [7.98, 4.52, 4.57], [8.92, 2.11, 6.33], [2.34, 0.78, 3.47]], "W": [[7.48, 0.51, 0.69], [1.98, 7.86, 7.07], [6.78, 9.93, 6.97]]}}, "density": {"method": "The volume that VASP's r²SCAN+rVV10 gave after the learned potential's quench.", "known_error": "It was 4% from the measured density (root mean square) in 45 oxide glasses and dense films.", "g_per_cm3": 7.44}, "thermal_conductivity": {"method": "Calculated by the harmonic theory of Allen and Feldman, in r²SCAN+rVV10 without spin, by our plane-wave PAW DFT code. That relaxed the cell's atoms again at its volume, to 0.003 eV/Å, and found its force constants by perturbation theory, at 500 eV and Γ. They were interpolated to 4×4×4 wavevectors, with the long-ranged forces of the Born charges. A mode's diffusivity sums its couplings to the others by the heat flux, and we gave that sum's delta function a Gaussian's standard deviation of 1 meV, which is four spacings of the lower half of the modes. The modes have Bose–Einstein statistics, and the structure is frozen at every temperature. Anharmonicity, the long free paths of sound waves, any electrons' heat and a film's interfaces are left out.", "known_error": "It usually reads low, and it failed its check on films. For about 55 bulk oxide glasses at room temperature, it gave a median 0.8 of the measured value, and 0.65 to 1.1 for eight in ten. About a quarter of those were measured as diffusivities, which we multiplied by our own heat capacities. For 19 oxide and nitride films the median was 0.8 too, but that range was 0.5 to 1.6, and it predicted the changes between one laboratory's films no better than assuming none. In–Zn and In–Ga–Zn oxides read 0.45 to 0.75, and no oxide of Hf or Zr could be checked. Other temperatures are nearly unchecked, and the cold values can be much lower still, as Si₃N₄'s was at 100 K.", "at_300_k_w_per_m_k": 0.746, "along_x_y_and_z_at_300_k_w_per_m_k": [0.718, 0.739, 0.782], "by_temperature_w_per_m_k": {"100 K": 0.409, "150 K": 0.539, "200 K": 0.632, "250 K": 0.699, "300 K": 0.746, "400 K": 0.806, "500 K": 0.839, "600 K": 0.859}}, "dielectric_response": {"method": "Perturbation theory in r²SCAN+rVV10 by our DFT code, on a shifted 2×2×2 mesh, with the ions' part from the harmonic modes at Γ. One soft mode can dominate that part in a cell.", "known_error": "These weren't themselves checked against measurements. In 356 oxide cells both constants were a median 2% above those of a method in VASP, whose static constant erred by about 25% against measured oxides. That one was 1.6 to 1.8 times too high for five of nine films with much La or Zr, and only 0.4 to 0.6 of the four highest measured constants, those of Nb₂O₅, SrTa₂O₆, LaLuO₃ and a bismuth borate.", "electronic_dielectric_constant": 4.29, "static_dielectric_constant": 16.2, "mean_born_charges_e": {"Hf": 5.01, "In": 3.4, "O": -2.26, "Sn": 4.19, "W": 5.81}}, "run_times": ["r²SCAN+rVV10 relaxation, perturbation theory with a field and Allen–Feldman sums in our DFT code (97 atoms): 635 s on 16 vCPUs (AMD EPYC)."]}